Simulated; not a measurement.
{"formula": "Cu2Al2Te3S", "space_group": "C2", "property": "phonon spectrum", "method": {"name": "harmonic phonons by finite displacements in r²SCAN+rVV10", "program": "The DFT code for the forces and phonopy 4.13 for the dynamical matrices, with our own scripts for the force constants, their interpolation and the sums", "known_error": "In our tests of r²SCAN on insulators without moments, the highest optical frequency at Γ, without any longitudinal shift, was typically 1.3% from the measured one (91 crystals) and the entropy at 298 K 1.2% (62), with nine in ten within about 6 and 4%, but one soft polar mode was 30% too low. Those tests had phonopy's usual interpolation, and not this one, which hasn't been tested against measurement. It's least sure for the softest sound waves, which it can make too stiff or too soft, and so for the displacements, above all in layers, chains or molecules."}, "notes": ["The force constants are from frozen waves at 6 distinct wavevectors, on a superlattice that is at least 11 Å across.", "The LO–TO splitting is from Born charges and ε∞ found by perturbation theory with r²SCAN.", "The optical frequencies at Γ are without the shift of the longitudinal modes.", "The sums over the modes are given whether or not the crystal survives to each temperature, and leave out anharmonicity and thermal expansion.", "An instability between the calculated wavevectors could be missed, as could a weak one to a uniform strain.", "The Debye temperature is that of a Debye spectrum with the same mean frequency, and can lie far from the usual one, which rests on the sound waves.", "Wavevectors q are in the reciprocal axes of the conventional cell.", "The values leave out spin–orbit coupling.", "The remaining notes are on the crystal's structure and ground state.", "r²SCAN+rVV10 puts Cu's and Ag's filled d levels too high, so such a compound's gap is typically 0.6 to 1.1 eV too narrow, and can close."], "values": {"has_imaginary_modes": false, "highest_frequency_cm-1": 420, "optical_frequencies_at_gamma_cm-1": [63, 66, 88, 88, 96, 101, 142, 148, 152, 157, 163, 169, 203, 226, 272, 288, 310, 321, 328, 390, 392], "highest_longitudinal_frequency_at_gamma_cm-1": 420, "frequencies_at_zone_boundary_cm-1": {"q = (1/2, 1/2, 1/2)": [48, 49, 53, 56, 58, 68, 87, 93, 127, 138, 144, 148, 154, 166, 168, 203, 231, 271, 295, 314, 325, 337, 395, 400], "q = (1, 0, 0)": [50, 56, 58, 64, 71, 75, 76, 79, 109, 134, 144, 150, 153, 168, 170, 192, 235, 270, 300, 305, 321, 352, 397, 409], "q = (0, 0, 1/2)": [52, 60, 65, 73, 75, 77, 95, 99, 107, 121, 144, 144, 158, 163, 172, 203, 226, 270, 300, 307, 312, 349, 388, 400], "q = (1/2, 1/2, 0)": [52, 59, 66, 69, 73, 82, 93, 98, 113, 126, 140, 149, 152, 168, 169, 194, 231, 270, 290, 311, 323, 336, 394, 403], "q = (1, 0, 1/2)": [54, 57, 63, 73, 73, 83, 93, 94, 117, 126, 147, 152, 152, 159, 172, 188, 230, 271, 289, 306, 314, 348, 390, 408]}, "dispersion_cm-1": {"(ζ, 0, 0)": {"ζ = 0": [0, 0, 0, 63, 66, 88, 88, 96, 101, 142, 148, 152, 157, 164, 169, 204, 226, 272, 304, 310, 321, 329, 390, 408], "ζ = 1/4*": [18, 19, 30, 63, 66, 85, 88, 94, 99, 142, 148, 152, 157, 165, 169, 201, 228, 272, 303, 308, 320, 334, 391, 408], "ζ = 1/2*": [35, 35, 56, 62, 66, 80, 84, 88, 96, 143, 148, 151, 155, 167, 168, 196, 232, 271, 302, 306, 320, 342, 393, 408], "ζ = 3/4*": [47, 49, 60, 62, 71, 77, 79, 82, 100, 140, 145, 150, 154, 168, 169, 193, 234, 270, 301, 305, 320, 349, 396, 408], "ζ = 1": [50, 56, 58, 64, 71, 75, 76, 79, 109, 134, 144, 150, 153, 168, 170, 192, 235, 270, 300, 305, 321, 352, 397, 409]}, "(0, ζ, 0)": {"ζ = 0": [0, 0, 0, 63, 66, 88, 88, 96, 101, 142, 148, 152, 157, 163, 170, 203, 226, 272, 289, 311, 328, 335, 392, 403], "ζ = 1/4*": [35, 37, 55, 66, 69, 82, 87, 96, 102, 138, 144, 152, 156, 166, 170, 200, 228, 271, 288, 312, 328, 333, 393, 402], "ζ = 1/2*": [54, 57, 60, 66, 82, 84, 90, 97, 109, 130, 137, 151, 151, 168, 168, 194, 231, 269, 291, 311, 323, 336, 396, 400], "ζ = 3/4*": [52, 59, 60, 69, 72, 78, 81, 87, 116, 135, 138, 149, 152, 168, 168, 192, 234, 270, 297, 312, 315, 346, 398, 403], "ζ = 1": [50, 56, 58, 64, 71, 75, 76, 79, 109, 134, 144, 150, 153, 168, 170, 192, 235, 270, 300, 305, 321, 352, 397, 409]}, "(0, 0, ζ)": {"ζ = 0": [0, 0, 0, 63, 66, 88, 88, 96, 101, 142, 149, 152, 157, 163, 169, 203, 226, 272, 301, 310, 321, 341, 390, 397], "ζ = 1/8*": [18, 22, 34, 64, 68, 84, 88, 94, 102, 140, 148, 152, 158, 163, 169, 203, 226, 272, 301, 309, 320, 342, 390, 398], "ζ = 1/4*": [34, 41, 64, 66, 70, 80, 85, 93, 103, 135, 146, 150, 158, 163, 171, 203, 226, 271, 300, 308, 318, 345, 389, 399], "ζ = 3/8*": [46, 55, 65, 71, 77, 80, 91, 96, 101, 128, 144, 147, 158, 163, 172, 203, 226, 270, 300, 307, 314, 348, 388, 400], "ζ = 1/2": [52, 60, 65, 73, 75, 77, 95, 99, 107, 121, 144, 144, 158, 163, 172, 203, 226, 270, 300, 307, 312, 349, 388, 400]}}, "density_of_states": {"bin_width_cm-1": 25, "percent_of_modes": [0, 4, 17, 13, 3, 12, 14, 3, 1, 4, 4, 4, 8, 5, 0, 5, 3]}, "mean_frequency_cm-1": 181, "mean_frequency_by_element_cm-1": {"Cu": 121, "Al": 291, "Te": 119, "S": 265}, "debye_temperature_of_the_mean_frequency_K": 347, "widest_gap_cm-1": 36, "branch_groups": [{"branches": 15, "range_cm-1": [0, 172], "kinetic_energy_percent": {"Te": 54, "Cu": 38}}, {"branches": 1, "range_cm-1": [188, 204], "kinetic_energy_percent": {"Te": 35, "S": 34, "Al": 30}}, {"branches": 1, "range_cm-1": [226, 235], "kinetic_energy_percent": {"S": 51, "Al": 24, "Cu": 14, "Te": 11}}, {"branches": 1, "range_cm-1": [269, 272], "kinetic_energy_percent": {"S": 79, "Cu": 14}}, {"branches": 4, "range_cm-1": [288, 352], "kinetic_energy_percent": {"Al": 85, "Te": 12}}, {"branches": 2, "range_cm-1": [388, 420], "kinetic_energy_percent": {"Al": 58, "S": 41}}], "zero_point_energy_meV_per_atom": 33.6, "vibrational_free_energy_meV_per_atom": {"50 K": 33, "100 K": 28, "200 K": 8, "298 K": -23, "600 K": -160, "1000 K": -401}, "vibrational_entropy_J_per_K_mol_atoms": {"50 K": 4.9, "100 K": 13.0, "200 K": 25.7, "298 K": 34.6, "600 K": 51.2, "1000 K": 63.8}, "isochoric_heat_capacity_J_per_K_mol_atoms": {"50 K": 8.3, "100 K": 15.2, "200 K": 21.1, "298 K": 23.0, "600 K": 24.4, "1000 K": 24.8}, "isochoric_specific_heat_at_298_K_J_per_g_K": 0.309, "mean_on_site_force_constant_N_per_m": {"Cu": 65, "Al": 149, "Te": 139, "S": 152}, "rms_displacement_along_one_axis_at_298_K_Å": {"Cu": 0.125, "Al": 0.101, "Te": 0.097, "S": 0.097}, "rms_displacement_along_one_axis_at_0_K_Å": {"Cu": 0.052, "Al": 0.053, "Te": 0.038, "S": 0.051}, "rms_displacement_by_axis_at_298_K_Å": {"Cu": {"a": 0.126, "b": 0.126, "c": 0.128}, "Al": {"a": 0.098, "b": 0.103, "c": 0.101}, "Te": {"a": 0.098, "b": 0.097, "c": 0.095}, "S": {"a": 0.093, "b": 0.097, "c": 0.099}}}, "structure": {"cell": {"a": 12.879, "b": 5.823, "c": 5.836, "beta": 116.21}, "sites": [["Cu", "4c", 0.1137, 0, 0.8369], ["Al", "4c", 0.1178, 0.4522, 0.387], ["Te", "2a", 0, 0.7277, 0], ["Te", "4c", 0.2496, 0.7212, 0.7611], ["S", "2b", 0, 0.229, 0.5]], "relaxed_in": "r²SCAN+rVV10", "starting_structure": "a calculated one from the Open Quantum Materials Database"}, "ground_state": {"method": "r²SCAN+rVV10", "program": "dft", "energy_above_hull_meV_per_atom": 33, "magnetic_order": "none"}, "notes_on_the_results": {"notes": ["For the interpolation, each force constant, apart from the dipoles' part, which is summed by Ewald's method, is shared among its pair's periodic images, with weights that fall as the seventh power of their distance, and the shares are then adjusted to meet Born and Huang's conditions of rotational invariance and zero stress. That leaves the modes at the superlattice's own wavevectors as they were calculated.", "The zone's boundary is listed only where a wave doubles the cell. The softest mode there has 62% of its kinetic energy on Te and 34% on Cu. Cu moves furthest.", "The dispersion's lines are in the reciprocal axes of the conventional cell, and run from Γ up to the wave that doubles the primitive cell. A point with * is interpolated, which is least sure for the lowest branches, and can make a real mode imaginary, or an imaginary one real. At ζ = 0 the longitudinal modes have their shift for that direction."]}, "run_times": {"this_property": ["r²SCAN+rVV10 single point, 27 runs (8 atoms, 128 k-points): 19 to 38 s each on 4 vCPUs (AMD EPYC), summing to 13 min.", "r²SCAN+rVV10 single point, 87 runs (16 atoms, 64 k-points): 12 to 26 s each on 16 vCPUs (AMD EPYC), summing to 26 min.", "r²SCAN DFPT permittivity and Born charges with their ground state (8 atoms, 128 k-points, further k-points of its own for the field's response): 69 s on 16 vCPUs (AMD EPYC).", "phonopy, phonon spectrum and thermal properties from given force constants (8 atoms): 4 s on 4 vCPUs (AMD EPYC).", "phonopy, phonon spectrum and thermal properties from given force constants (8 atoms): 16 s on 1 vCPU (Intel Xeon).", "phonopy, phonon density of states from given force constants (8 atoms): 6 s on 1 vCPU (Intel Xeon).", "phonopy, phonon dispersion from given force constants (8 atoms): 1 s on 1 vCPU (Intel Xeon).", "Together these used 8.0 vCPU-hours."]}}